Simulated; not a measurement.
{"step": "NHN* → N2* + H*", "face": "Ir(100)", "about": "Part of a network of reactions for the thermal atomic layer deposition of Ir on itself. The slab was cut from the crystal at rev-vdW-DF2's lattice (a = 3.859 Å), and is 7.7 Å thick, with its lowest 60% of atoms held. In rev-vdW-DF2 its surface energy is 22% above that of the lowest face that was tried, (111). In rev-vdW-DF2's tests of this slab with Cl, CO and an adatom, a finer k-mesh than the energies' moved an energy of adsorption by up to 0.009 eV (0.5%), a wider cell (where the site was the same) by 0.02 eV (0.9%), and more held layers by 0.06 eV (3.3%), where the percentages are of those energies' mean size. This face is as it was cut. A real clean Ir(100) takes on a denser, nearly hexagonal top layer, which many adsorbates undo, and which wasn't calculated.", "method": "Plane-wave PAW DFT in our DFT code. rev-vdW-DF2 made the structures and vibrations, from starts that learned potentials proposed, and r²SCAN+rVV10, optB88-vdW and RPBE are single points on those structures. optB88-vdW is close kin to rev-vdW-DF2, so their agreement shows little, and RPBE has no dispersion, so it binds large fragments too weakly. A star marks what is adsorbed. Each fragment is alone in its cell on a clean face, where a film that grows is crowded and rough. Energies are electronic, with no zero-point energy unless they say so. The slab is Ir80, with its lowest 48 atoms held, in a cell of 1.19 nm² by 25 Å, with a dipole correction. Its k-mesh is 2×2 shifted for structures and 3×3 shifted for energies, which are extrapolated from a Gaussian smearing of 0.2 eV. Each energy had a search for lower electronic states. rev-vdW-DF2's also tested for a magnet, and the other methods have spin only where it found one. Wavenumbers are with the slab held still, so by the reduced mass the stretch of a bond to one of its atoms is too low, by up to about half where that atom is much the lighter. Reactants and products are each at their lowest found, and apart, from runs that aren't among those timed here. Atoms count as bonded within 1.22 times the sum of their covalent radii plus 0.1 Å, and hollows of different stacking aren't told apart.", "search": "The learned potential PET-MAD began 18 scans and 40 guesses with the bonds half made, and refined the lowest, which it also tried at 24 other places. Another learned potential climbed from 32 copies of the lowest tops. DFT tried 2 of the lowest paths, and a lower one may exist. Moves between sites and conformers are taken to be faster than the step. One calculator jumped between all these structures, which is the likely cause of any warning on its trajectory's energy.", "known_errors": ["Against 15 barriers of small molecules on Ru, Rh, Ir and NiAl, derived from measurements (three are those of functionals that match molecular beams, one of them RPBE), the mean absolute error was 0.41 eV (46% of the mean size) in rev-vdW-DF2, 0.50 (55%) in r²SCAN+rVV10, 0.35 (39%) in optB88-vdW and 0.16 (18%) in RPBE. On average rev-vdW-DF2 put the 7 from the gas 0.56 eV (77%) too low, the 5 splittings on the surface 0.29 eV (31%) too low and the 3 recombinations 0.28 eV (22%) too high. In rev-vdW-DF2, 29 differences between them of over 0.2 eV (0.87 on average) were 58% off, and 86% had the right sign. So rev-vdW-DF2 missed our pass mark (0.2 eV and 25%, with differences under 50% off and 85% right in sign). RPBE met it. Trends between faces are barely tested. No measured case had a halogen, a precursor or a large ligand, or was on Mo or a silicide.", "A random 162 steps were searched again on PET-MAD alone, about three times as hard and from another seed. In rev-vdW-DF2 its top was over 0.1 eV lower (about 14% of a typical barrier) in 24, and that much higher in 11. Only 10 of the lower ones were converged saddles that lead to the products, and those were at most 0.5 eV lower.", "As a test of the program alone, VASP made r²SCAN+rVV10 single points on the same structures for 1099 steps of smaller fragments without spin. Its barriers differed from our DFT code's by a mean 0.004 eV (0.6% of their mean size), and by at most 0.03."], "outcome": "The top is a saddle that was converged on DFT's forces, with a negative curvature along its mode. DFT relaxations from its two sides gave the structures before and after it. Those could stop at 0.05 eV/Å, so either may be a shelf and no true minimum.", "top_above_the_reactants_eV": {"rev-vdW-DF2": 0.96, "r²SCAN+rVV10": 0.98, "optB88-vdW": 0.99, "RPBE": 0.98, "range": "0.03 eV, 3% of their mean size (0.03 eV without RPBE)"}, "reaction_energy_eV": {"rev-vdW-DF2": -0.4, "r²SCAN+rVV10": -0.46, "optB88-vdW": -0.48, "RPBE": -0.79, "range": "0.39 eV, 73% of their mean size (0.08 eV without RPBE)", "signs": "agree"}, "rates": {"about": "By transition-state theory, at kT/h over the highest in free energy of the top and the two sides, with no tunnelling, diffusion or count of equivalent paths. Where two fragments meet, a constant is per site, and is to be multiplied by both coverages. The adsorbate's atoms vibrate harmonically on a rigid slab, with imaginary modes and those under 50 cm⁻¹ raised to that, which understates the entropy of what is loosely bound.", "°C": [200, 300, 400], "forward": {"rev-vdW-DF2_zero_point_change_to_the_top_eV": -0.17, "rev-vdW-DF2_prefactor_over_the_top_at_300_°C_per_s": "1.4e+13", "log10_rate_constant_per_s": {"rev-vdW-DF2": [4.7, 6.3, 7.3], "r²SCAN+rVV10": [4.5, 6.0, 7.2], "optB88-vdW": [4.4, 6.0, 7.1], "RPBE": [4.4, 6.0, 7.2], "range": [0.3, 0.3, 0.2], "range_without_RPBE": [0.3, 0.3, 0.2]}}, "backward": {"rev-vdW-DF2_zero_point_change_to_the_top_eV": -0.02, "rev-vdW-DF2_prefactor_over_the_top_at_300_°C_per_s": "3.3e+11", "log10_rate_constant_per_s": {"rev-vdW-DF2": [-2.6, -0.2, 1.5], "r²SCAN+rVV10": [-3.5, -0.9, 0.9], "optB88-vdW": [-3.8, -1.2, 0.7], "RPBE": [-7.1, -3.9, -1.6], "range": [4.5, 3.7, 3.1], "range_without_RPBE": [1.2, 1.0, 0.8]}}}, "in_rev-vdW-DF2": {"apart": {"NHN*": "N to 2 Ir (×2)", "H*": "H to 2 Ir", "N2*": "N to 1 Ir"}, "along_the_path": {"before": {"eV_against_the_top_on_the_structures_mesh": -0.95, "parting_N2–H3_Å": 1.03, "bonded": "N to 2 Ir (×2)"}, "top": {"eV_against_the_top_on_the_structures_mesh": 0.0, "parting_N2–H3_Å": 1.41, "bonded": "N to 2 Ir (×2); H to 1 Ir"}, "after": {"eV_against_the_top_on_the_structures_mesh": -1.05, "parting_N2–H3_Å": 2.96, "bonded": "N to 2 Ir (×2); H to 2 Ir"}}, "at_the_top": {"bonds_to_the_slab_Å": {"N1–Ir(s)": [2.01, 2.01], "N2–Ir(s)": [2.04, 2.21], "H3–Ir(s)": [1.7]}, "own_bonds_Å": {"N1–N2": 1.31}, "bader_charge_e": -0.7, "bader_charges_e": {"N1": -0.44, "N2": -0.42, "H3": 0.17}, "work_function_eV": {"clean": 5.81, "with_it": 5.72}, "d_band_centre_of_the_bonded_atoms_when_clean_eV": -2.02, "largest_move_of_a_slab_atom_Å": 0.14, "wavenumbers_cm-1": "1164i 306 351 407 424 536 730 1054 1734", "structure_Å": "N1 0.00 0.00 1.31; N2 -0.10 -1.30 1.44; H3 1.11 -1.96 1.75; Ir(s) -1.43 0.72 0.10; Ir(s) 1.44 0.71 0.11; Ir(s) -1.43 -2.07 0.10; Ir(s) 1.46 -2.09 0.09"}}, "run_times": ["a search for a fragment's poses with the learned potential PET-MAD (83 atoms): 198 s on 16 vCPUs (AMD EPYC).", "a search for a step's saddles with the learned potential PET-MAD (83 atoms): 1,156 s on 16 vCPUs (Intel Xeon).", "rev-vdW-DF2 search for a saddle and its ends in our DFT code, with the learned potential PET-MAD choosing the steps (83 atoms): 965 s on 16 vCPUs (AMD EPYC).", "rev-vdW-DF2 relaxation of a slab in our DFT code (80 atoms): 58 s on 16 vCPUs (Intel Xeon).", "rev-vdW-DF2 single point on a slab in our DFT code, with a search for lower electronic states, 3 runs (80 to 83 atoms): 29 to 641 s each on 16 vCPUs (AMD EPYC).", "r²SCAN+rVV10 single point on a slab in our DFT code, with a search for lower electronic states, 2 runs (80 to 83 atoms): 193 to 258 s each on 16 vCPUs (AMD EPYC, Intel Xeon).", "optB88-vdW single point on a slab in our DFT code, with a search for lower electronic states, 2 runs (80 to 83 atoms): 49 to 66 s each on 16 vCPUs (AMD EPYC).", "RPBE single point on a slab in our DFT code, with a search for lower electronic states, 2 runs (80 to 83 atoms): 56 to 97 s each on 16 vCPUs (AMD EPYC, Intel Xeon).", "searches for saddles and their ends with a learned potential, and not DFT (83 atoms): 22 s on one shared H100.", "rev-vdW-DF2 force constants of an adsorbate by finite differences in our DFT code (83 atoms): 333 s on 16 vCPUs (AMD EPYC)."]}